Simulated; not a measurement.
{"material": "amorphous SiO₂/largely crystalline HfO₂ with an oxide layer of 75% La and 25% Sm", "family": "dipole layers between amorphous silica and largely crystalline hafnia", "design": {"dopant": "La", "codopant": "Sm", "share": 25}, "added_cations_1e14_per_cm2": {"La": 5.44, "Sm": 1.81}, "method": "Learned potentials made this structure. NEP89 quenched the two films, and PET-MAD relaxed them, and then, with every mass set to 25 u, melted the middle of the stack at 5000 K, held it at 3200 K for 4.5 ps, cooled it to 1400 K in 9 ps and then to 100 K, and relaxed it. r²SCAN in our DFT code at 500 eV (PAW, Γ point, dipole correction) then relaxed it for up to 12 steps, towards 0.12 eV/Å. Atoms tagged 0 stayed where the potentials put them, and those tagged 2 moved as one body. The undoped stacks' and crystalline oxides' values were calculated beforehand in our DFT code, with the same PAW files. A threshold shift is the vacuum step of a blank, which is the same stack with a layer of HfO₂, less this stack's. The learned potential is poor for open 4f shells, so it melted Y in place of Sm, and only the DFT relaxation tells the two apart. There Sm is trivalent, with its 4f electrons held in the core, so their levels are left out of the gap.", "check_against_measurements": "This method missed its check: for six elements, differences between mean shifts were 0.32 V off, where 0.25 was allowed and predicting no change gives 0.44. That supports a large change's direction, and not its size. The other quantities are unchecked. No measured shift was compared for Sm.", "limits": "There is no silicon channel, gate metal or fixed charge, and the layer was put at the interface by hand. The potentials have no explicit long-range electrostatics. PET-MAD's energies favour large dipoles more than r²SCAN's do, so it probably exaggerates differences between layers. The slab's free faces can set its gap. The melt's height is fixed by an assumed volume for each oxide, which the added thickness mostly repeats.", "note": "This is one small glass. Its step scatters from glass to glass by 0.6 to 1.2 V, depending on the layer, so only the mean of many is a prediction. A state's shares are as our DFT code divides it among the atoms, and another division would give other shares.", "caution": "Some of these results are doubtful; see the notes after them.", "zero_of_the_shifts": "The blank only adds HfO₂ to HfO₂, which should shift nothing, yet its vacuum step lies 0.26 ± 0.05 V from that of the stack with no layer, for an unknown cause. So the zero of these shifts is unsure by about that much, and those from the blank were mostly more negative than the measured ones.", "threshold_shift_of_all_cells_V": {"mean": -0.629, "standard_error": 0.072, "cells": 127, "mean_from_the_stack_with_no_layer": -0.373}, "r2SCAN": {"vacuum_step_hafnia_less_silica_eV": -1.294, "slab_gap_eV": 4.226, "highest_filled_state_shares": {"O": 0.95, "Si": 0.0, "Hf": 0.04, "La": 0.01, "Sm": 0.0}, "lowest_empty_state_shares": {"O": 0.44, "Si": 0.0, "Hf": 0.55, "La": 0.01, "Sm": 0.0}, "threshold_shift_V": -0.563, "largest_force_left_eV_per_angstrom": 0.118, "dopants": {"La": {"effective_coordination_number": 5.02, "oxygen_bond_angstrom": 2.399, "share_of_its_oxygens_on_Si": 0.63, "share_of_its_oxygens_on_Hf": 0.37}, "Sm": {"effective_coordination_number": 5.38, "oxygen_bond_angstrom": 2.339, "share_of_its_oxygens_on_Si": 0.42, "share_of_its_oxygens_on_Hf": 0.75}}, "Si_O_Si_bridges": 40, "oxygens_on_one_Si": 16, "O_O_bonds": 0}, "structure_from_the_learned_potentials": {"cell_angstrom": [10.5, 10.5, 29.0], "elements": "O O Si O Si O O O O O Si Si O O O O O O O Si O O Si O O O O O Si O O O O Si O Si O Si O O Si O O O Si O O O Si O Si Si Si Si Si O O O O O O O O O Si Si Si Si O Si O Si Hf O O O Hf Hf O O O O O O Hf Hf O O O O O O O O O O O O O O O Hf Hf O O Hf Hf O O Hf Hf O O O Hf O O Hf Hf Hf O Hf O O O O O Hf O O Hf Hf O Hf O O O O Hf Hf O O Hf Hf La O O O La O La O Sm O O La La Sm O O O O La O", "tags": "00010011011110000011101100110101000001010110010010111111110011111000000011221221212122212111122122222211211112222122112211212112221121111212111211111111111111111111", "positions_angstrom": [[3.497, 2.172, 6.128], [4.709, 10.22, 8.455], [0.591, 2.062, 8.49], [7.386, 2.519, 9.118], [2.102, 1.363, 6.138], [1.678, 7.81, 5.03], [0.847, 2.301, 10.062], [4.484, 2.344, 12.846], [9.574, 1.588, 8.146], [8.768, 0.541, 10.35], [6.708, 3.891, 9.563], [8.832, 5.469, 11.291], [5.464, 3.712, 10.601], [1.025, 2.388, 5.473], [9.637, 4.157, 6.221], [4.038, 8.484, 5.682], [7.383, 0.137, 8.097], [5.687, 0.768, 6.288], [4.609, 7.235, 10.901], [5.091, 3.739, 12.206], [9.931, 6.163, 10.272], [10.448, 8.305, 8.763], [4.594, 0.991, 9.482], [7.976, 6.658, 11.976], [1.365, 6.654, 7.411], [8.922, 6.267, 7.842], [8.11, 7.993, 9.819], [2.31, 7.834, 9.702], [2.509, 8.99, 5.788], [9.271, 9.084, 11.985], [2.26, 10.498, 5.263], [0.764, 0.127, 11.468], [4.19, 7.248, 8.059], [8.236, 1.189, 8.965], [9.948, 6.637, 5.495], [6.011, 10.142, 7.429], [7.526, 5.428, 5.801], [3.713, 6.912, 9.607], [5.747, 3.474, 6.203], [8.458, 9.084, 16.11], [4.978, 2.168, 6.743], [7.885, 4.547, 10.454], [9.654, 4.655, 12.423], [4.911, 2.234, 8.386], [9.001, 5.64, 6.35], [6.636, 8.715, 12.111], [5.216, 6.1, 6.163], [1.629, 1.094, 7.687], [10.159, 5.484, 13.854], [0.963, 3.523, 7.85], [10.058, 9.205, 16.51], [9.327, 7.196, 9.09], [2.986, 1.974, 13.533], [1.749, 1.346, 11.032], [7.981, 8.222, 11.444], [3.106, 5.408, 9.71], [2.621, 2.634, 18.558], [3.093, 0.964, 10.228], [6.573, 4.87, 8.256], [2.074, 9.091, 7.341], [9.238, 1.176, 12.872], [5.627, 0.853, 10.677], [8.904, 6.326, 14.381], [0.939, 6.327, 13.291], [9.596, 0.184, 11.697], [6.244, 4.941, 6.649], [4.938, 7.596, 6.691], [1.471, 7.997, 8.336], [6.199, 8.6, 6.963], [1.042, 6.544, 5.812], [1.518, 5.007, 5.528], [0.704, 3.779, 6.248], [9.971, 5.186, 19.666], [4.686, 0.108, 20.25], [6.548, 6.566, 22.155], [10.048, 4.043, 21.965], [4.617, 1.534, 18.463], [8.298, 5.451, 22.447], [8.294, 9.33, 23.9], [6.257, 6.731, 17.42], [6.548, 4.042, 21.963], [8.13, 1.573, 16.344], [3.048, 6.566, 22.156], [5.886, 10.174, 17.719], [4.798, 5.452, 22.447], [1.296, 0.204, 22.432], [8.301, 6.891, 23.967], [0.589, 10.204, 15.771], [10.047, 1.323, 22.147], [8.075, 5.537, 20.375], [2.666, 2.797, 14.836], [6.39, 4.214, 13.037], [4.954, 5.862, 15.344], [4.795, 9.331, 23.904], [4.798, 6.89, 23.97], [0.171, 2.551, 17.174], [6.545, 9.294, 21.951], [4.796, 4.077, 23.916], [10.048, 6.569, 22.145], [4.796, 1.635, 23.961], [10.048, 9.297, 21.949], [6.549, 8.041, 23.537], [6.928, 10.396, 16.018], [3.19, 0.094, 18.132], [3.048, 9.292, 21.95], [6.59, 9.844, 19.671], [9.812, 8.954, 19.874], [1.293, 9.972, 20.033], [7.803, 8.172, 19.346], [1.297, 5.451, 22.445], [10.048, 8.039, 23.532], [1.298, 4.077, 23.918], [1.297, 1.635, 23.963], [4.781, 2.917, 19.974], [3.048, 8.04, 23.538], [3.047, 1.318, 22.145], [0.052, 7.695, 16.206], [3.334, 9.143, 19.535], [10.048, 2.785, 23.545], [6.547, 2.784, 23.543], [6.586, 4.504, 18.584], [5.563, 4.57, 16.804], [8.296, 4.077, 23.919], [5.762, 8.868, 15.223], [3.046, 4.042, 21.962], [5.212, 8.2, 19.798], [4.819, 5.542, 20.353], [4.796, 0.202, 22.431], [1.293, 6.89, 23.967], [6.547, 1.318, 22.149], [4.553, 7.67, 16.296], [6.861, 3.234, 20.055], [8.297, 1.635, 23.965], [3.293, 4.282, 19.669], [1.411, 4.995, 20.197], [6.66, 1.492, 19.169], [3.371, 8.008, 17.883], [1.296, 9.33, 23.903], [8.802, 3.161, 17.403], [8.297, 0.205, 22.432], [9.731, 5.079, 17.68], [8.408, 10.442, 20.375], [6.399, 6.593, 19.468], [3.047, 2.784, 23.541], [1.43, 8.715, 14.124], [10.043, 9.778, 18.045], [3.732, 4.961, 17.789], [3.321, 7.894, 14.684], [1.745, 4.071, 16.428], [7.581, 4.323, 16.119], [1.829, 4.946, 11.372], [10.305, 7.125, 19.473], [1.194, 0.862, 18.113], [10.47, 4.265, 14.852], [6.585, 0.897, 14.297], [5.443, 6.641, 13.046], [5.262, 10.434, 12.742], [8.535, 6.57, 16.426], [8.863, 3.185, 19.401], [2.964, 0.359, 13.53], [2.004, 2.432, 12.24], [5.111, 2.623, 16.869], [8.066, 2.714, 14.123], [3.922, 4.846, 12.437]]}, "structure_after_r2SCAN": {"cell_angstrom": [10.5, 10.5, 29.0], "elements": "O O Si O Si O O O O O Si Si O O O O O O O Si O O Si O O O O O Si O O O O Si O Si O Si O O Si O O O Si O O O Si O Si Si Si Si Si O O O O O O O O O Si Si Si Si O Si O Si Hf O O O Hf Hf O O O O O O Hf Hf O O O O O O O O O O O O O O O Hf Hf O O Hf Hf O O Hf Hf O O O Hf O O Hf Hf Hf O Hf O O O O O Hf O O Hf Hf O Hf O O O O Hf Hf O O Hf Hf La O O O La O La O Sm O O La La Sm O O O O La O", "tags": "00010011011110000011101100110101000001010110010010111111110011111000000011221221212122212111122122222211211112222122112211212112221121111212111211111111111111111111", "positions_angstrom": [[3.497, 2.172, 6.128], [4.709, 10.22, 8.455], [0.591, 2.062, 8.49], [7.408, 2.532, 9.1], [2.102, 1.363, 6.138], [1.678, 7.81, 5.03], [0.884, 2.298, 10.068], [4.599, 2.375, 12.826], [9.574, 1.588, 8.146], [8.804, 0.535, 10.33], [6.776, 3.913, 9.566], [8.925, 5.508, 11.256], [5.54, 3.749, 10.601], [1.025, 2.388, 5.473], [9.637, 4.157, 6.221], [4.038, 8.484, 5.682], [7.383, 0.137, 8.097], [5.687, 0.768, 6.288], [4.608, 7.282, 10.819], [5.195, 3.769, 12.211], [9.983, 6.183, 10.211], [10.448, 8.305, 8.763], [4.646, 0.991, 9.49], [8.05, 6.678, 11.943], [1.365, 6.654, 7.411], [8.922, 6.267, 7.842], [8.116, 7.993, 9.781], [2.296, 7.764, 9.693], [2.509, 8.99, 5.788], [9.334, 9.106, 11.935], [2.26, 10.498, 5.263], [0.87, 0.063, 11.38], [4.19, 7.248, 8.059], [8.236, 1.189, 8.965], [9.948, 6.637, 5.495], [6.011, 10.142, 7.429], [7.526, 5.428, 5.801], [3.721, 6.899, 9.563], [5.747, 3.474, 6.203], [9.128, 9.444, 15.75], [4.978, 2.168, 6.743], [7.998, 4.511, 10.465], [9.856, 4.785, 12.38], [4.911, 2.234, 8.386], [9.001, 5.64, 6.35], [6.694, 8.745, 12.009], [5.216, 6.1, 6.163], [1.629, 1.094, 7.687], [10.627, 5.754, 13.616], [0.963, 3.523, 7.85], [10.709, 9.576, 16.154], [9.336, 7.205, 9.066], [3.134, 1.931, 13.492], [1.817, 1.335, 11.02], [8.055, 8.245, 11.4], [3.239, 5.356, 9.584], [3.416, 3.043, 18.26], [3.141, 1.018, 10.188], [6.573, 4.87, 8.256], [2.074, 9.091, 7.341], [9.478, 1.253, 12.77], [5.69, 0.858, 10.667], [9.53, 6.78, 14.122], [1.366, 6.473, 12.84], [9.703, 0.185, 11.637], [6.244, 4.941, 6.649], [4.938, 7.596, 6.691], [1.471, 7.997, 8.336], [6.199, 8.6, 6.963], [1.042, 6.544, 5.812], [1.518, 5.007, 5.528], [0.704, 3.779, 6.248], [10.756, 5.603, 19.373], [5.5, 0.59, 19.964], [7.365, 7.071, 21.843], [10.865, 4.548, 21.653], [5.42, 1.979, 18.2], [9.115, 5.956, 22.135], [9.111, 9.835, 23.589], [6.874, 7.18, 17.127], [7.365, 4.546, 21.651], [8.837, 1.953, 16.042], [3.865, 7.07, 21.844], [6.699, 10.665, 17.504], [5.614, 5.956, 22.135], [2.113, 0.708, 22.121], [9.118, 7.396, 23.655], [1.22, 10.541, 15.354], [10.864, 1.827, 21.835], [8.868, 6.027, 20.071], [2.911, 2.56, 14.928], [6.507, 4.264, 12.996], [5.521, 6.175, 15.141], [5.612, 9.836, 23.592], [5.615, 7.395, 23.658], [0.873, 2.966, 16.976], [7.362, 9.799, 21.639], [5.613, 4.582, 23.604], [10.865, 7.073, 21.833], [5.612, 2.14, 23.649], [10.865, 9.802, 21.637], [7.365, 8.545, 23.225], [7.613, 10.787, 15.777], [4.11, 0.488, 17.789], [3.865, 9.796, 21.638], [7.408, 10.304, 19.401], [10.64, 9.404, 19.535], [2.102, 10.303, 19.591], [8.562, 8.625, 18.978], [2.113, 5.956, 22.134], [10.865, 8.544, 23.22], [2.115, 4.582, 23.606], [2.114, 2.139, 23.652], [5.573, 3.374, 19.703], [3.865, 8.545, 23.226], [3.864, 1.823, 21.833], [0.765, 8.076, 15.888], [4.119, 9.6, 19.236], [10.864, 3.289, 23.233], [7.364, 3.288, 23.231], [7.362, 5.0, 18.288], [6.271, 4.96, 16.561], [9.113, 4.582, 23.607], [6.297, 9.326, 15.103], [3.863, 4.546, 21.65], [5.987, 8.664, 19.526], [5.604, 5.989, 20.05], [5.613, 0.707, 22.119], [2.11, 7.395, 23.655], [7.364, 1.823, 21.837], [5.172, 8.006, 16.054], [7.627, 3.729, 19.773], [9.114, 2.14, 23.653], [4.052, 4.687, 19.383], [2.206, 5.482, 19.901], [7.493, 1.998, 18.866], [4.036, 8.409, 17.624], [2.113, 9.834, 23.591], [9.516, 3.536, 17.144], [9.114, 0.71, 22.12], [10.53, 5.432, 17.387], [9.237, 10.889, 20.063], [7.155, 7.068, 19.18], [3.864, 3.289, 23.229], [1.922, 8.806, 13.768], [10.74, 10.172, 17.668], [4.44, 5.381, 17.516], [3.974, 8.133, 14.308], [2.416, 4.452, 16.196], [8.271, 4.7, 15.843], [1.946, 4.814, 11.17], [11.019, 7.551, 19.108], [2.048, 1.144, 17.395], [11.091, 4.635, 14.655], [6.989, 1.276, 14.164], [5.513, 6.705, 12.844], [5.591, 10.544, 12.866], [9.191, 6.949, 16.241], [9.613, 3.669, 19.142], [3.21, 0.323, 13.326], [2.07, 2.386, 12.268], [5.859, 3.035, 16.563], [8.446, 3.026, 13.901], [3.977, 4.824, 12.42]]}, "notes_on_the_results": {"known_limit": "Where our DFT code holds a lanthanide's 4f shell in the core, it uses pslibrary's PAW files with an added f projector. That projector was set by agreement with VASP, so a repeat in VASP isn't wholly independent. "}, "run_times": ["melt and quench of 2 cells with the learned potential PET-MAD, 64 runs (164 atoms): 2,258 to 6,462 s each on 4 vCPUs (AMD EPYC, Intel Xeon).", "r²SCAN relaxation in our DFT code, 128 runs (164 atoms): 135 to 974 s each on 16 vCPUs (AMD EPYC, Intel Xeon).", "HSE06 single point in our DFT code, 4 runs (164 atoms): 419 to 680 s each on 16 vCPUs (AMD EPYC, Intel Xeon)."]}